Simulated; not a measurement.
{"formula": "Ca5Cu2N4", "space_group": "P4/ncc", "property": "spin–orbit splittings at the band edges", "method": {"name": "r²SCAN with spin–orbit coupling", "program": "dft", "known_error": "In our tests on 11 semiconductors with no atom heavier than tellurium, r²SCAN's split-off energies were typically 5% under the measured ones (in Carrier and Wei, arXiv:cond-mat/0403409), while its gaps are usually too narrow, and its spin splittings have had only one test against measurement (Sakano et al., arXiv:1205.3005)."}, "notes": ["The bands, and so the gap, were made self-consistent with spin–orbit coupling, with no atom moved.", "The crystal has an inversion, which with time reversal keeps every level twofold, so no band's spins are split."], "values": {"r²SCAN_gap_without_the_coupling_eV": 0.54, "r²SCAN_gap_with_the_coupling_eV": 0.52, "valence_top_at": "Γ", "conduction_bottom_at": "Γ", "valence_spin_splitting_meV": 0, "valence_spin_splitting_coefficient_α_eV_Å": 0, "conduction_spin_splitting_meV": 0, "conduction_spin_splitting_coefficient_α_eV_Å": 0}, "structure": {"origin_choice": 2, "cell": {"a": 7.968, "c": 12.321}, "sites": [["Ca", "4c", 0.25, 0.25, 0.1386], ["Ca", "16g", 0.078, 0.6331, 0.0899], ["Cu", "8f", 0.0924, 0.9076, 0.25], ["N", "16g", 0.052, 0.6365, 0.895]], "relaxed_in": "r²SCAN", "starting_structure": "a calculated one from the Materials Project"}, "ground_state": {"method": "r²SCAN", "program": "dft", "energy_above_hull_meV_per_atom": 0, "magnetic_order": "none"}, "notes_on_the_results": {"notes": ["Without the coupling, the conduction edge at Γ has three levels within 189 meV. With it, the second pair of levels there lies 173 meV higher than the first, and the third 187 meV higher. The closest fit to one threefold level has a split-off energy of under 1 meV. That doesn't count as a value, since unrelated levels can fit so small an energy by chance.", "Without the coupling, the valence edge isn't a threefold level that lies clear of the other bands, so it gets no split-off energy.", "The remaining notes are on the crystal's structure and ground state.", "At its size, the gap in r²SCAN is typically 20 to 40% too narrow, by our tests, and can be under half the real one."]}, "run_times": {"this_property": ["r²SCAN+SOC single point with band energies (44 atoms, 36 k-points, with a search for the band edges over many further k-points): 69 s on 16 vCPUs (AMD EPYC)."]}}